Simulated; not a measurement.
{"formula": "MgAg2Zn", "space_group": "I-4m2", "property": "relaxed structure and formation energy", "method": {"name": "r²SCAN", "program": "dft", "known_error": "On alloys and other crystals with few anions or none in our tests, it missed measured formation enthalpies by 0.05 eV per atom and volumes by 1.5% on average. Its competing phases and elements may have used any of our builds. Put on one zero, their energies agreed within 0.13 meV per atom in nine of ten, but about one magnetic run in fifty ended in another state."}, "notes": ["A learned potential took the relaxation's first steps, and DFT finished it. No distortion of lower symmetry was looked for, except any that an order of spins or orbitals brings, so the crystal may be unstable against one.", "The hull is built from a list of measured and predicted phases of these elements, in the same method. Most of those were relaxed by a learned potential and then loosely by DFT, which in a few left the potential's cell as it was.", "In our tests the cohesive energies of 22 transition metals missed by 0.4 eV per atom on average, and a compound carries its elements' errors in proportion.", "The states at the Fermi level are averaged over about 0.1 eV.", "A label such as Ag1 counts that element's sites, in the structure's order.", "The formation energy is relative to hcp Mg, fcc Ag and hcp Zn."], "structure": {"cell": {"a": 3.942, "c": 8.56}, "sites": [["Mg", "2a", 0, 0, 0], ["Ag", "2b", 0, 0, 0.5], ["Ag", "2c", 0, 0.5, 0.25], ["Zn", "2d", 0, 0.5, 0.75]], "relaxed_in": "r²SCAN", "before_relaxation": {"source": "a calculated one from the Alexandria database", "space_group": "I-4m2", "cell": {"a": 3.996, "c": 8.618}, "sites": [["Mg", "2a", 0, 0, 0], ["Ag", "2b", 0, 0, 0.5], ["Ag", "2c", 0, 0.5, 0.25], ["Zn", "2d", 0, 0.5, 0.75]]}}, "values": {"formation_energy_eV_per_atom": -0.122, "energy_above_hull_meV_per_atom": 15, "cohesive_energy_eV_per_atom": 2.35, "band_gap_eV": 0.0, "states_at_fermi_level_per_eV_per_atom": 0.22, "unenhanced_sommerfeld_coefficient_mJ_per_K2_per_mol_of_atoms": 0.51, "density_g_per_cm3": 7.62, "volume_Å3_per_atom": 16.63, "magnetic_order": "none", "dimensions_of_bonding": 3, "is_polar": false, "nearest_neighbours_Å": {"Ag–Zn": 2.79, "Mg–Ag": 2.79}, "neighbours": {"Mg": "8 Ag (4 at 2.79 and 4 at 2.91 Å) and 4 Zn at 2.91 Å [cuboctahedron]", "Ag1": "4 Mg at 2.79 Å, 4 Ag at 2.91 Å and 4 Zn at 2.91 Å [cuboctahedron]", "Ag2": "4 Zn at 2.79 Å, 4 Mg at 2.91 Å and 4 Ag at 2.91 Å [cuboctahedron]", "Zn": "8 Ag (4 at 2.79 and 4 at 2.91 Å) and 4 Mg at 2.91 Å [cuboctahedron]"}, "shortest_distances_of_other_pairs_Å": {"Mg–Mg": 3.94, "Zn–Zn": 3.94}, "lowest_mixture_of_other_formulas": [{"formula": "MgAg3", "space_group": "Cmcm", "share_of_atoms": 0.509, "formation_energy_eV_per_atom": -0.13, "structure_is_by_analogy": true}, {"formula": "Mg2AgZn3", "space_group": "R-3m", "share_of_atoms": 0.368, "formation_energy_eV_per_atom": -0.176, "structure_is_from": "Alexandria"}, {"formula": "Ag6Zn7", "space_group": "R-3m", "share_of_atoms": 0.123, "formation_energy_eV_per_atom": -0.052, "structure_is_from": "Alexandria"}], "energy_above_that_mixture_meV_per_atom": 15}, "measured": ["Measured on MgZnAg2 (Fm-3m): volume 16.78 Å³/atom (diffraction)."], "notes_on_the_results": {"notes": ["Another structure of this formula, a measured one (COD 1509668) in space group Fm-3m, lies 11 meV per atom below the crystal. That structure has a formation energy of −0.134 eV per atom and 16.6 Å³ per atom, and is listed with 4 atoms in its primitive cell. On its own mesh of k-points, that structure's gap is zero in r²SCAN.", "No lower state came from starting with parallel spins."]}, "run_times": {"relaxation_and_ground_state": ["The learned potential PET-MAD, first guess at the structure, which DFT may not use (4 atoms): 9 s on 4 vCPUs (AMD EPYC).", "r²SCAN single point, 4 runs (4 atoms): from 6 s (512 k-points, light settings) to 8 s (512 k-points, spin-polarised, light settings) on 4 vCPUs (AMD EPYC), summing to 28 s.", "r²SCAN relaxation (4 atoms, 600 k-points, 7 steps): 15 s on 4 vCPUs (AMD EPYC).", "r²SCAN relaxation (4 atoms, 3,200 k-points, 5 steps): 13 s on 16 vCPUs (AMD EPYC).", "r²SCAN single point with band energies (4 atoms, 800 k-points, bands at 278 k-points): 20 s on 4 vCPUs (AMD EPYC).", "Together these used 8.3 vCPU-minutes."]}}